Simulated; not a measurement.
{"formula": "MgNi6Ga5", "space_group": "Cmmm", "property": "plasma frequency and Fermi velocity", "method": {"name": "r²SCAN", "program": "The DFT code and BoltzTraP2 26.3.1", "known_error": "In our tests on 28 metals, its plasma frequencies missed the measured ones by 13% in the median and were mostly too high, most of all in the magnets Fe and FeSn, at 1.7 and 2.6 times the measured."}, "notes": ["BoltzTraP2 interpolated the bands from 1632 irreducible k-points. The sums over the Fermi surface are at 300 K, without spin–orbit coupling. The plasma frequency is Drude's, unscreened. All electrons are taken to have one mean free path λ, which isn't calculated. Correlations that make electrons heavier are left out."], "values": {"plasma_frequency_eV": 6.03, "rms_fermi_velocity_1e5_m_per_s": 6.32, "resistivity_times_mean_free_path_1e-16_ohm_m2": 8.83, "lowest_plasma_frequency_eV": 5.8, "highest_plasma_frequency_eV": 6.47, "resistivity_times_mean_free_path_along_best_axis_1e-16_ohm_m2": 7.93, "resistivity_times_mean_free_path_along_worst_axis_1e-16_ohm_m2": 9.62}, "structure": {"cell": {"a": 4.099, "b": 12.348, "c": 5.761}, "sites": [["Mg", "2a", 0, 0, 0], ["Ni", "4l", 0, 0.5, 0.2659], ["Ni", "8n", 0, 0.1748, 0.253], ["Ga", "2d", 0, 0, 0.5], ["Ga", "4i", 0, 0.3393, 0], ["Ga", "4j", 0, 0.3356, 0.5]], "relaxed_in": "r²SCAN", "starting_structure": "a calculated one from the Alexandria database"}, "ground_state": {"method": "r²SCAN", "program": "dft", "energy_above_hull_meV_per_atom": 26, "magnetic_order": "none"}, "notes_on_the_results": {"notes": ["The plasma frequency is 6.47 eV along a, 5.80 along b and 5.80 along c, with a root mean square of 6.03. On their own k-mesh, these sums have 0.42 states per eV and atom at the Fermi level.", "The resistivity times λ is 7.93 × 10⁻¹⁶ Ω m² along a, 9.10 along c and 9.62 along b, with a harmonic mean of 8.83."]}, "run_times": {"this_property": ["r²SCAN single point with band energies, 8 runs (12 atoms, 320 k-points): from 13 s (bands at 240 k-points) to 28 s (bands at 605 k-points) on 16 vCPUs (AMD EPYC), summing to 2.8 min.", "BoltzTraP2, band interpolation and Boltzmann transport, 4 runs (12 atoms, 8 bands): from 9 s (240 irreducible k-points) to 26 s (1,632 irreducible k-points) on 4 vCPUs (AMD EPYC), summing to 57 s.", "Together these used 49 vCPU-minutes."]}}